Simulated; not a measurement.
{"formula": "SnTe", "space_group": "Fm-3m", "property": "the optical frequencies, with the atoms that move in each", "method": {"name": "lattice dynamics at Γ, starting from the crystal as relaxed in PBE0", "program": "our DFT code", "run_in": "PBE0", "as_run": ["Our DFT code calculated the vibrations at Γ by perturbation theory in PBE0, for the relaxed crystal."], "by_quantity": ["highest phonon at Γ without LO–TO splitting: PBE0; negative for an imaginary frequency, so the structure is unstable in this method"], "in_general": "The harmonic frequencies at the zone centre of the primitive cell are calculated in the ground state's own method and magnetic order, for a metal or an insulator. They leave out the longitudinal shift, anharmonicity and the rest of the zone, so they can't show that a crystal is stable. Against 15 or more crystals' measurements, r²SCAN's and HSE06's highest frequency was typically 2 or 3% off, more if soft. Our DFT code gives the force constants, or VASP the forces on displaced atoms, from which our own scripts take them. The scripts impose the crystal's symmetry and the acoustic sum rule, and find the modes."}, "notes": ["Our DFT code calculated the vibrations at Γ by perturbation theory in PBE0, for the relaxed crystal."], "caution": "Some of these results are doubtful; see the notes after them.", "values": {"lowest_optical_vibration_at_Γ_in_cm⁻¹": -65, "highest_vibration_at_Γ_without_the_longitudinal_shift_in_cm⁻¹": -65}, "structure": {"cell": {"a": 6.37}, "sites": [["Sn", "4a", 0, 0, 0], ["Te", "4b", 0.5, 0.5, 0.5]], "relaxed_in": "PBE0", "starting_structure": "a measured one from the Crystallography Open Database"}, "notes_on_the_results": {"notes": ["Optical vibrations at Γ in cm⁻¹: 65i (×3). Its kinetic energy is 52% Sn and 48% Te. In a polar crystal these are the transverse frequencies.", "An imaginary frequency means that in PBE0 the crystal would distort along that vibration. Moving the atoms along the vibration at 65i cm⁻¹ would lower the space group to I4mm, R3m or Imm2, or further, depending on how its components are combined.", "With an imaginary vibration, no element's frequency in step with its copies is given, nor the root mean square of all."], "on_the_method": {"caveats": ["An imaginary frequency means that in PBE0 the crystal would distort along that vibration."]}}, "run_times": {"this_calculation": ["Our DFT code, PBE0 DFPT Γ-point phonons with their ground state (2 atoms, 8×8×8 k-mesh): 40 s on 32 vCPUs (AMD EPYC)."]}}